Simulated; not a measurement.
{"formula": "CsTmCdTe3", "space_group": "Cmcm", "property": "the gap and the moments in a hybrid functional", "method": {"name": "a hybrid functional, starting from the crystal as relaxed in r²SCAN+rVV10", "program": "dft", "settings": {"hybrid": "B3LYP"}, "run_in": "B3LYP", "as_run": ["The DFT code calculated the crystal as relaxed in r²SCAN+rVV10, with no atom moved, in B3LYP, which has 20% exact exchange at every range, with parameters fitted to molecules."], "in_general": "Bands and any moments are made self-consistent in the hybrid from the ground state's magnetic order, with atoms held and without spin–orbit coupling. The less a crystal screens, the more exact exchange it needs. In our tests against 125 nonmagnetic solids' measured gaps, HSE06 was mostly nearer where PBE0 gave under 5 eV, which averaged 0.5 too wide. PBE0 was nearer above. Beyond 6.5 eV both fell short. The DFT code gives the levels and the moments, and our own scripts find the band edges among them.", "caveats": ["The 4f electrons of Tm are held in the core, so these bands lack their levels, some of which may really lie inside a gap.", "Spin–orbit coupling, which is left out, may narrow this gap. In our tests on 257 tellurides, pooled over methods from PBE and r²SCAN to hybrids and G₀W₀, it took 0.2 eV off the gap in the median, and up to 0.6.", "Our PAW files hold the 4f electrons of Tm in the core, as those of a trivalent ion, so its 4f moments and levels are left out unless a method treats that shell by name."]}, "notes": ["The DFT code calculated the crystal as relaxed in r²SCAN+rVV10, with no atom moved, in B3LYP, which has 20% exact exchange at every range, with parameters fitted to molecules.", "The 4f electrons of Tm are held in the core, so these bands lack their levels, some of which may really lie inside a gap."], "values": {"band_gap_by_B3LYP_in_eV": 2.65}, "structure": {"cell": {"a": 4.453, "b": 16.736, "c": 11.683}, "sites": [["Cs", "4c", 0, 0.2509, 0.25], ["Tm", "4a", 0, 0, 0], ["Cd", "4c", 0, 0.5418, 0.25], ["Te", "4c", 0, 0.9363, 0.25], ["Te", "8f", 0, 0.3766, 0.5427]], "relaxed_in": "r²SCAN+rVV10", "starting_structure": "a measured one from the Crystallography Open Database"}, "notes_on_the_results": {"notes": ["Band gap (B3LYP): 2.65 eV, indirect, from Γ to the zone-boundary point k = (0, 1, 0). The least direct gap is 2.67 eV, at Γ. Spin–orbit coupling, which is left out, may narrow this gap. In our tests on 257 tellurides, pooled over methods from PBE and r²SCAN to hybrids and G₀W₀, it took 0.2 eV off the gap in the median, and up to 0.6. r²SCAN+rVV10's own gap is 1.84 eV, and its least direct gap is 1.90 eV. Here k is in the reciprocal axes of the conventional cell."]}, "run_times": {"this_calculation": ["B3LYP single point with band energies (12 atoms, 24 k-points, bands at 3 k-points): 2.9 min on 16 vCPUs (AMD EPYC)."]}}